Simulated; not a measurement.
{"formula": "Ta3N5", "space_group": "Cmcm", "property": "each d shell's own U and V, and the gap and moments with them", "method": {"name": "linear response for U and V in r²SCAN, starting from the crystal as relaxed in r²SCAN", "program": "dft", "settings": {"element": "Ta"}, "run_in": "r²SCAN+U+V", "as_run": ["The DFT code calculated U and V by linear response in r²SCAN, without spin and with no atom moved, and repeated that until they were self-consistent."], "by_quantity": ["band gap: r²SCAN with its own U and V"], "in_general": "U, the repulsion within a d shell, and V, that with the ligands' p shells, come from their occupations' response to shifted levels, self-consistently in r²SCAN, on the ground state's structure and magnetic order. A U belongs to its functional and orbitals, here the 2+ ions'. Gaps missed measured ones by 0.4 eV on average in chlorides, bromides and chalcogenides, and 1 in oxides. MnF₂'s is over 3 eV too narrow. The DFT code calculates the states, their responses and each U and V. Our own scripts take means, gaps and orbitals' shares from its outputs, and the middle of any V that it gives only as a range.", "caveats": ["U and V are calculated, but the orbitals on which they act were chosen here partly for giving gaps nearer to some measured ones, perhaps including this crystal's."]}, "notes": ["The DFT code calculated U and V by linear response in r²SCAN, without spin and with no atom moved, and repeated that until they were self-consistent."], "structure": {"cell": {"a": 3.873, "b": 10.261, "c": 10.296}, "sites": [["Ta", "4c", 0, 0.1968, 0.25], ["Ta", "8f", 0, 0.1333, 0.56], ["N", "4c", 0, 0.763, 0.25], ["N", "8f", 0, 0.047, 0.1188], ["N", "8f", 0, 0.3079, 0.0741]], "relaxed_in": "r²SCAN", "starting_structure": "a measured one from the Crystallography Open Database"}, "values": {"mean_U_by_linear_response_in_r²SCAN_in_eV": 3.71, "mean_V_to_the_ligands_by_linear_response_in_r²SCAN_in_eV": 0.97, "band_gap_by_r²SCAN+U+V_in_eV": 2.41, "band_gap_by_r²SCAN+U_with_its_own_U_and_no_V_in_eV": 2.29, "largest_moment_of_an_atom_by_r²SCAN+U+V_in_μB": 0}, "notes_on_the_results": {"notes": ["U: Ta1 3.72 and Ta2 3.70 eV. V: Ta–N 1.04 eV at 1.95 Å and 0.81 eV at 2.26 Å, with 0.86 to 1.08 eV at lengths between.", "Raising the d levels of one Ta atom drives electrons out of its shell at 0.366 per eV with the potential held, and at 0.174 once the other electrons have responded. U is roughly the difference of those two rates' reciprocals.", "Occupations of the natural d orbitals, out of 1: Ta1, 2.76 electrons, 0.36 × 2, 0.23 × 2, 0.20 of each spin; Ta2, 2.80 electrons, 0.37 × 2, 0.25, 0.20 × 2 of each spin.", "Band gap: U and V give 2.41 eV, the same U alone gives 2.29 eV, and plain r²SCAN gives 1.59 eV.", "Within 0.3 eV of the k-mesh's band edges, the valence band is 92% N p and 4% Ta d, and the conduction band 95% Ta d and 4% N p. Here d is counted on the 2+ ions' orbitals."]}, "run_times": {"this_calculation": ["r²SCAN+U+V self-consistent Hubbard parameters by DFPT with ground states and bands (16 atoms, 18 k-points, 5-point q-mesh): 3.7 min on 16 vCPUs (AMD EPYC)."]}}